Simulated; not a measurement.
{"film": "amorphous In–Zn oxide (In:Zn = 1:3)", "defect": "two H in an oxygen vacancy", "method": "Plane-wave PAW DFT in VASP 6.6.1, with the potentials In_d, Ga_d_GW, Zn, O and H, at 450 eV, in a periodic amorphous cell of about 72 metal atoms, made self-consistent at the one k-point (¼, ¼, ¼). Each run begins with a rough one in PBEsol, which in a charged cell gives a BRMIX warning, as it starts from neutral atoms. Every run is a single point at a structure that r²SCAN relaxed in our DFT code, in a cell that a learned potential had quenched. A defect's structure is a minimum from a search about one site. It needn't be the lowest there, nor its charge the stable one. The cell has one defect for about 100 O, and a uniform background cancels any charge. Its O are matched to the perfect film's by the least movement, which also names any vacant site, and a distance from the defect is from the nearest of that site and its H. r²SCAN and LAK are meta-GGAs, and HSE06 is a screened hybrid. A quadrupole coupling, as NMR sees it, is C_Q = eQV_zz/h, where V_zz is the largest principal value in size of the electric field gradient at the nucleus, with the atoms at rest and no spin. η is that tensor's asymmetry, from 0 to 1, and near 1 the sign of C_Q means little. Q is 2.85783 for ²H, −25.58 for ¹⁷O, 772 for ¹¹⁵In, 107 for ⁷¹Ga and 122 for ⁶⁷Zn, in mb (Pyykkö, Mol. Phys. 116, 1328, 2018), the last good to 8%. The cores are frozen, so their polarisation is left out. The atoms described are any H, any hydroxyl's O, the nearest metal to any H on metal and, where electrons are trapped, the nearby metal or pair of metals whose spheres gain most s electrons in r²SCAN. Beside an H, those must also match the metals that hold the electrons in our DFT code. If that leaves no O or no metal, the most changed one is added, which is that within 4 Å whose 1s level the defect moves most, up or down. In, Ga and Zn count as bonded to O within 2.65, 2.35 and 2.5 Å, and to H within 2.45, 2.2 and 2.25, and H to O within 1.3.", "film's_making": "The film is modelled by 7 cubic, periodic and stoichiometric cells of 153 atoms, with no surface and no hydrogen of their own. A learned potential cooled each from a melt, at 30 K/ps from 1,900 to 700 K, at no pressure. Most compositions were cooled more slowly, but those like this one then tend to crystallise. 3 more of this film's cells were dropped for beginning to crystallise. r²SCAN relaxed the cells to zero pressure, though a cube keeps a shear stress of about 1 GPa, and aged them: it put a vacancy (neutral, and +2) or a proton at each O, or a hydride beside each metal atom, relaxed, undid that and relaxed again, and kept any form that was over 0.04 eV lower with no O–O or metal–metal bond. A wider search can still find lower ones. A sputtered or ALD film isn't made so, and its structure may differ.", "known_errors": "Against PySCF's r²SCAN with all electrons in 11 small molecules, the gradients at In, Ga and Zn were on average 10 to 12% too small with the usual potentials, and 2 to 4% with semicore ones, which free the next s and p shells. With either they were about 4% too small at O, and 3% too large at H. In four cells of amorphous InGaZnO₄, semicore potentials raised In's by 10%, Ga's by 9% and Zn's by 4%. No value here is corrected for that. In five defects' cells with the usual potentials, a cutoff of 600 eV or four k-points moved an element's in r²SCAN by under 1% on average. No larger cell was tried, and no second code has repeated a film.", "lab_check": "Against seven measured couplings of Zn, Ga and O in crystalline oxides and hydroxides, r²SCAN's median miss was 20%, which misses our bar of 15%, LAK's 20% and HSE06's 18%. r²SCAN's were 20 to 26% too small at three Ga, 43% at the one Zn, and up to 17% too large at three O. With semicore potentials, which we tried afterwards, its median miss was 18%. We found none at In or H, or in a film.", "series": "Quadrupole couplings: pairs of H in oxygen vacancies in amorphous In–Zn oxide (In:Zn = 1:3)", "cell": {"name": "cell 4, site 100", "atoms_with_no_defect": "In18 Zn54 O81", "side_Å": 12.36, "film's_density_g/cm³": 6.03}, "charge": "+2", "hydrogen_is": "one H on metal and a hydroxyl", "metals_about_the_vacant_site_in_the_perfect_film": "InZn3", "atoms_within_4_Å_of_the_defect_or_described_below,_by_their_numbers_in_this_cell,_xyz_in_Å": "the vacant site: 0.31 0.44 -0.22; H 152: 0.00 0.00 0.00; H 153: 1.15 -1.65 -1.77; O 96: 1.88 -1.02 -1.87; Zn 49: -1.64 0.24 0.20; Zn 63: 0.29 -1.71 0.50; O 131: -0.50 -2.69 -0.98; O 146: 1.61 -3.25 -3.52; Zn 18: 1.95 2.06 0.47; Zn 39: 3.27 -2.11 -0.68; In 10: 0.86 0.87 -2.56; Zn 27: 2.78 -1.52 -3.72; In 11: -0.52 -2.83 -3.32; O 110: -0.35 -0.56 -3.64; O 120: 2.24 1.98 -1.43; O 89: 2.07 -2.61 0.71; O 132: 0.16 -1.37 2.48; O 144: 1.10 1.82 2.22; O 84: -2.14 2.11 0.53; O 91: -2.72 -0.20 -1.38; O 76: -2.45 -1.44 1.12; O 108: -0.87 2.23 -2.41; Zn 36: -0.85 2.36 2.03; Zn 52: 0.77 0.25 3.30; In 17: -2.62 -2.29 -0.90; O 126: 3.63 0.39 -3.42; O 113: -1.95 0.94 2.89; Zn 64: -1.98 0.62 -3.04; Zn 34: -0.74 -4.72 -0.74; O 116: 4.59 -0.67 -0.65; O 112: 4.56 -3.31 -1.57; O 125: -0.48 -4.96 -2.71; Zn 68: 3.98 0.96 -1.55; O 80: 1.92 -1.33 -5.55; O 123: 1.51 4.03 0.68; In 9: 1.64 -5.37 -3.01; In 0: -1.88 -1.45 3.19; Zn 26: 2.06 -2.10 2.68", "nuclei": [{"nucleus": "²H of atom 152", "is": "an H on metal", "neighbours_(and_how_many_O_each_metal_has)": "Zn at 1.67 Å (3 O), Zn at 1.81 Å (3 O); nearest O at 2.84 and 2.84 Å", "C_Q_MHz": {"r²SCAN": 0.038, "LAK": 0.038, "HSE06": 0.039}, "η": {"r²SCAN": 0.86, "LAK": 0.87, "HSE06": 0.89}}, {"nucleus": "²H of atom 153", "is": "a hydroxyl's H", "neighbours_(and_how_many_O_each_metal_has)": "nearest O at 0.972 and 2.11 Å; its O has Zn at 2.12 Å (5 O), Zn at 2.14 Å (4 O), In at 2.25 Å (5 O)", "C_Q_MHz": {"r²SCAN": 0.276, "LAK": 0.275, "HSE06": 0.277}, "η": {"r²SCAN": 0.04, "LAK": 0.04, "HSE06": 0.04}}, {"nucleus": "¹⁷O of atom 96", "is": "a hydroxyl's O", "neighbours_(and_how_many_O_each_metal_has)": "Zn at 2.12 Å (5 O), Zn at 2.14 Å (4 O), In at 2.25 Å (5 O); H at 0.972 Å", "from_the_defect_Å": 0.97, "in_the_perfect_film": "Zn at 1.99 Å (5 O), Zn at 2.04 Å (4 O), Zn at 2.08 Å (4 O), In at 2.19 Å (6 O)", "moved_from_there_Å": 0.15, "in_the_perfect_film_in_r²SCAN": {"C_Q_MHz": 4.27, "η": 0.58}, "C_Q_MHz": {"r²SCAN": -5.47, "LAK": -5.8, "HSE06": -5.5}, "η": {"r²SCAN": 0.79, "LAK": 0.71, "HSE06": 0.82}}, {"nucleus": "⁶⁷Zn of atom 49", "is": "the nearest metal to an H on metal", "neighbours": "O at 1.96, 1.96 and 2.08 Å; H at 1.67 Å; nearest metal Zn at 2.76 Å", "from_the_defect_Å": 1.67, "in_the_perfect_film": "O at 1.97, 1.98, 1.99 and 2.07 Å; nearest metal Zn at 2.85 Å", "moved_from_there_Å": 0.09, "in_the_perfect_film_in_r²SCAN": {"C_Q_MHz": 13.1, "η": 0.71}, "C_Q_MHz": {"r²SCAN": 16.9, "LAK": 17.3, "HSE06": 17.4}, "η": {"r²SCAN": 0.06, "LAK": 0.07, "HSE06": 0.09}}], "other_atoms_within_4_Å": {"columns": "the atom (and its neighbours), its distance from the defect in Å, C_Q in MHz in the perfect film in r²SCAN, the same here in r²SCAN, LAK and HSE06, and η here in r²SCAN", "rows": ["Zn 63 (3 O and 1 H, was 4 O) 1.81 19.8 28.9 29.3 29.2 0.49", "O 131 (In2Zn2) 2.11 -0.97 -1.21 -1.14 -1.24 0.88", "O 146 (In3Zn) 2.41 1.80 1.90 1.78 1.93 0.37", "Zn 18 (4 O, was 5 O) 2.41 14.3 -25.2 -25.5 -26.6 0.88", "Zn 39 (4 O) 2.43 19.2 -23.9 -24.2 -24.9 0.97", "In 10 (5 O, was 6 O) 2.44 130 270 267 284 0.72", "Zn 27 (5 O) 2.54 15.3 9.8 10.0 9.8 0.52", "In 11 (6 O) 2.56 -176 -231 -229 -243 0.78", "O 110 (In3Zn) 2.63 3.44 3.16 3.06 3.32 0.95", "O 120 (InZn2, was In3Zn2) 2.75 1.05 2.31 2.16 2.42 0.55", "O 89 (InZn3) 2.82 2.33 1.61 1.44 1.76 0.48", "O 132 (InZn3, was InZn2) 2.84 3.68 3.38 3.17 3.53 0.24", "O 144 (InZn4) 2.91 1.28 1.66 1.54 1.68 0.76", "O 84 (InZn3) 3.05 1.28 -1.06 -0.91 -1.23 0.73", "O 91 (In2Zn2) 3.05 1.55 1.46 1.38 1.55 0.74", "O 76 (In3Zn) 3.05 3.19 2.87 2.64 3.07 0.33", "O 108 (In2Zn2) 3.07 3.39 3.46 3.18 3.70 0.90", "Zn 36 (4 O) 3.18 24.1 21.8 22.3 22.2 0.79", "Zn 52 (4 O) 3.39 40.9 39.1 39.9 39.7 0.26", "In 17 (6 O) 3.59 135 -108 -106 -113 0.95", "O 126 (InZn3) 3.61 -2.43 -2.41 -2.26 -2.58 0.74", "O 113 (InZn3) 3.61 -1.36 1.14 -1.14 1.19 0.98", "Zn 64 (4 O) 3.63 -16.4 -17.4 -17.8 -18.3 0.87", "Zn 34 (4 O) 3.75 -17.7 -17.2 -17.6 -17.9 0.61", "O 116 (InZn3) 3.75 2.41 2.06 1.89 2.18 0.78", "O 112 (InZn3) 3.80 3.16 3.32 3.14 3.46 0.45", "O 125 (In2Zn2) 3.80 -2.25 -2.11 -2.09 -2.04 0.35", "Zn 68 (4 O) 3.86 18.1 -14.7 -15.0 -15.1 0.78", "O 80 (In2Zn2) 3.86 -1.14 0.91 0.81 1.03 0.75", "O 123 (In2Zn2) 3.89 3.01 3.69 3.39 3.95 0.49", "In 9 (6 O) 3.95 -147 -127 -125 -134 0.25", "In 0 (6 O) 3.97 112 -97 -98 -101 0.40", "Zn 26 (4 O) 3.98 -12.8 -21.4 -21.6 -22.6 0.44"]}, "run_times": ["r²SCAN ground state, with core levels and field gradients, in VASP, 2 runs (153 to 154 atoms): 417 to 516 s each on 16 vCPUs (AMD EPYC).", "LAK ground state, with core levels and field gradients, in VASP (154 atoms): 502 s on 16 vCPUs (Intel Xeon).", "HSE06 ground state, with core levels and field gradients, in VASP (154 atoms): 2,556 s on 16 vCPUs (AMD EPYC)."]}